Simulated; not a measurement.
{"formula": "MnH2Br6", "space_group": "C2/c", "property": "band gap", "method": {"name": "HSE06, without phonons or spin–orbit coupling", "program": "dft", "known_error": "In our tests on 44 magnetic insulators of 3d metals, HSE06 missed the measured gap, mostly an edge of absorption, by 0.7 eV on average, and was usually too wide."}, "notes": ["The least direct gap is taken within one spin.", "HSE06's band edges were sought on its k-mesh, at points where the ground state's bands lie at or near their edges, and where its own levels pointed to a narrower gap. So a place that symmetry doesn't fix is usually taken from those bands, and is only rough.", "HSE06 can hold up moments and open a false gap in a compound that is really a metal, as many with one d electron or a mixed valence are.", "Coordinates of k are in the reciprocal axes of the conventional cell.", "The remaining notes are on the crystal's structure and ground state.", "r²SCAN+U+rVV10 can choose the wrong magnetic order, or give one to a crystal that really has none."], "caution": "The crystal's structure or ground state is in some doubt; see the notes after the results.", "structure": {"cell": {"a": 12.989, "b": 11.445, "c": 6.234, "beta": 96.03}, "sites": [["Mn", "4e", 0, 0.0895, 0.25], ["H", "8f", 0.1264, 0.4784, 0.8098], ["Br", "8f", 0.1084, 0.0729, 0.5997], ["Br", "8f", 0.1135, 0.2345, 0.1322], ["Br", "8f", 0.1287, 0.4051, 0.6208]], "relaxed_in": "r²SCAN+U+rVV10 (U = 1.7 eV on Mn)", "starting_structure": "a guess, made by putting other elements into another crystal's structure, and relaxing or resizing it with learned potentials"}, "values": {"band_gap_eV": 0.78, "gap_type": "indirect", "valence_top_at": "zone-boundary point k = (1, 0, 0)", "conduction_bottom_at": "near k = (0.01, 0, −0.23)", "least_direct_gap_eV": 0.9, "least_direct_gap_at": "Γ", "sizes_of_the_largest_moments_within_atomic_spheres_μB": {"Mn": 3.49, "Br": 0.13}}, "ground_state": {"method": "r²SCAN+U+rVV10", "program": "dft", "energy_above_hull_meV_per_atom": 114, "band_gap_eV": 0.05, "magnetic_order": "ferromagnetic", "kind_of_order_is_decided_in_this_method": false}, "notes_on_the_results": {"notes": ["Both edges belong to the majority spin.", "The remaining notes are on the crystal's structure and ground state.", "The crystal's relaxation moved far from the starting structure.", "The magnetic order is undecided, since the lowest states are too close to rank with confidence."]}, "run_times": {"this_property": ["HSE06 single point with band energies, 2 runs (18 atoms, 16 k-points, spin-polarised): 40 s (bands at 5 k-points) and 1.8 min (bands at 2 k-points) on 16 vCPUs.", "HSE06 single point with band energies (18 atoms, 16 k-points, bands at 2 k-points, spin-polarised): 35 s on 32 vCPUs (Intel Xeon).", "PBEsol+U single point, 6 runs (18 atoms, 9 k-points, spin-polarised): 6 to 22 s each on 4 vCPUs, summing to 67 s.", "PBEsol+U search for the lowest filling of the orbitals (18 atoms, 9 k-points, spin-polarised, light settings): 7 s on 4 vCPUs (AMD EPYC).", "Together these used 63 vCPU-minutes."]}}